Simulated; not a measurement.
{"formula": "In2AsP", "space_group": "R3m", "property": "shifts of the vibrations at Γ with pressure", "method": {"name": "harmonic modes at Γ, from force constants by displacements in r²SCAN+rVV10, in cells with 2% less and more volume, with the shape and atoms relaxed", "program": "The DFT code, with our own scripts for the modes and their slopes", "known_error": "In our tests on 14 insulators without moments, half of 62 measured slopes, all under 10 cm⁻¹ per GPa, were met within 0.4, and nine in ten within 1.1."}, "notes": ["A Grüneisen parameter is −d ln ν/d ln V, and a slope is that times the frequency over the bulk modulus, both at zero pressure and 0 K.", "Under 50 cm⁻¹ neither a Grüneisen parameter nor a slope counts as a value, since a small error in the forces can change them much.", "In our tests, two codes' Grüneisen parameters differed by up to 0.15 for lines above 170 cm⁻¹, and mostly by up to 0.4 for those from 90 to 150, and none under 90 was compared. For a line near 90 cm⁻¹ that pressure softens fast, they were −5.9 and −4.4.", "Polar modes are taken at their transverse frequencies."], "caution": "The crystal's structure or ground state is in some doubt; see the notes after the results.", "values": {"highest_mode_slope_cm-1_per_GPa": 6.1, "highest_mode_gruneisen_parameter": 1.29, "least_gruneisen_parameter_of_modes_from_50_cm-1": 0.8, "modes": [{"frequency_cm-1": 47, "symmetry": "E", "allowed_in": "Raman and infrared", "gruneisen_parameter": null, "slope_cm-1_per_GPa": null, "kinetic_energy_and_motion": "In 75%, As 15%"}, {"frequency_cm-1": 160, "symmetry": "A1", "allowed_in": "Raman and infrared", "gruneisen_parameter": 0.8, "slope_cm-1_per_GPa": 1.9, "kinetic_energy_and_motion": "In 95%"}, {"frequency_cm-1": 216, "symmetry": "A1", "allowed_in": "Raman and infrared", "gruneisen_parameter": 1.41, "slope_cm-1_per_GPa": 4.7, "kinetic_energy_and_motion": "As 74%, In 26%; stretches In–As"}, {"frequency_cm-1": 221, "symmetry": "E", "allowed_in": "Raman and infrared", "gruneisen_parameter": 1.31, "slope_cm-1_per_GPa": 4.4, "kinetic_energy_and_motion": "As 62%, In 38%; stretches In–As"}, {"frequency_cm-1": 293, "symmetry": "E", "allowed_in": "Raman and infrared", "gruneisen_parameter": 1.47, "slope_cm-1_per_GPa": 6.6, "kinetic_energy_and_motion": "P 81%, In 19%; stretches In–P"}, {"frequency_cm-1": 309, "symmetry": "A1", "allowed_in": "Raman and infrared", "gruneisen_parameter": 1.29, "slope_cm-1_per_GPa": 6.1, "kinetic_energy_and_motion": "P 89%; stretches In–P"}], "bulk_modulus_GPa": 65, "percent_change_of_axes_for_1_percent_of_volume": {"a": 0.33, "c": 0.33}}, "structure": {"cell": {"a": 4.23, "c": 20.728}, "sites": [["In", "3a", 0, 0, 0], ["In", "3a", 0, 0, 0.4955], ["As", "3a", 0, 0, 0.6224], ["P", "3a", 0, 0, 0.1231]], "relaxed_in": "r²SCAN+rVV10", "starting_structure": "a calculated one from the Alexandria database"}, "ground_state": {"method": "r²SCAN+rVV10", "program": "dft", "energy_above_hull_meV_per_atom": 6, "magnetic_order": "none"}, "notes_on_the_results": {"notes": ["A separate calculation of its harmonic spectrum, by frozen waves, found no imaginary mode at its own wavevectors.", "The remaining notes are on the crystal's structure and ground state.", "At its size, the gap in r²SCAN+rVV10 is typically 20 to 40% too narrow, by our tests, and can be under half the real one."]}, "run_times": {"this_property": ["r²SCAN+rVV10 relaxation in a fixed cell, 5 runs (4 atoms, 392 k-points): from 11 s (1 step) to 18 s (4 steps) on 4 vCPUs (AMD EPYC), summing to 71 s.", "r²SCAN+rVV10 finite-difference Γ-point phonons with their ground state, 4 runs (4 atoms): from 24 s (392 k-points) to 55 s (1,372 k-points) on 16 vCPUs (AMD EPYC), summing to 3.0 min.", "Together these used 52 vCPU-minutes."]}}